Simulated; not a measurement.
{"formula": "Mn5Al2SiB2", "space_group": "P4/mbm", "property": "magnetic ground state among collinear orders", "method": {"name": "r²SCAN", "program": "dft", "known_error": "On metals of V to Ni other than oxides and halides in our tests, it told rightly whether a magnet has a net moment or is an antiferromagnet in 82 of 96, made strong magnets' net moments 14% too large on average, and gave moments to 13 of 22 that have no magnetic order. Its competing phases and elements may have used any of our builds. Put on one zero, their energies agreed within 0.13 meV per atom in nine of ten, but about one magnetic run in fifty ended in another state."}, "notes": ["The moments are spins alone, and a site's is that within a sphere whose radius is about 0.4 of its atom's shortest bond.", "A label such as Mn1 counts that element's sites, in the structure's order.", "Moments that are too large can reverse the polarisation's sign, as they do in iron.", "In our tests r²SCAN made most magnetic metals' net moments too large, a few by over half. A weak moment can be several times too large, and even a large one may not be real."], "caution": "Some of these results are doubtful; see the notes after them.", "structure": {"cell": {"a": 8.757, "c": 2.789}, "sites": [["Mn", "2c", 0, 0.5, 0.5], ["Mn", "8j", 0.0649, 0.2111, 0.5], ["Al", "4g", 0.1785, 0.6785, 0], ["Si", "2a", 0, 0, 0], ["B", "4g", 0.3724, 0.8724, 0]], "relaxed_in": "r²SCAN", "starting_structure": "a calculated one from the Alexandria database"}, "values": {"magnetic_order": "ferromagnetic", "kind_of_order_is_decided_in_this_method": true, "net_moment_μB_per_formula_unit": 8.66, "magnetisation_T": 0.94, "site_moments_μB": {"Mn1": 1.7, "Mn2": 1.62, "Al": -0.05, "Si": -0.07, "B": -0.13}, "spin_polarisation_at_fermi_level_percent": -62, "list_of_orders": [{"order": "parallel spins", "energy_meV_per_magnetic_atom": 0}, {"order": "spins opposed in none of the Mn1–Mn2 pairs at 2.59 Å, none of the Mn2–Mn2 pairs at 2.74 Å and half of the Mn1–Mn1 pairs at 2.79 Å", "energy_meV_per_magnetic_atom": 25}, {"order": "spins opposed in none of the Mn1–Mn2 pairs at 2.59 Å, all of the Mn2–Mn2 pairs at 2.74 Å and all of the Mn1–Mn1 pairs at 2.79 Å", "energy_meV_per_magnetic_atom": 45}, {"order": "spins opposed in all of the Mn1–Mn2 pairs at 2.59 Å, none of the Mn2–Mn2 pairs at 2.74 Å and all of the Mn1–Mn1 pairs at 2.79 Å", "energy_meV_per_magnetic_atom": 98}]}, "ground_state": {"method": "r²SCAN", "program": "dft", "energy_above_hull_meV_per_atom": 130}, "notes_on_the_results": {"notes": ["By their coarse meshes of k-points, the list's energies can be several meV off.", "The polarisation is averaged over about 0.1 eV, and is negative since it favours the minority spin.", "This is the lowest state found from 19 collinear starts. The list's distances and energies, per Mn, are from rougher runs with fewer k-points, on the structure relaxed from parallel spins. With the two compared states relaxed and with the full k-points, the best other state of short period (spins opposed in none of the Mn1–Mn2 pairs at 2.59 Å, all of Mn2–Mn2 at 2.74 Å and all of Mn1–Mn1 at 2.79 Å) lies 23 meV per Mn higher. An order that turns over less often, as with two layers up and two down, or unevenly, as with one spin in four, lies closer to parallel spins, at +16.9 meV per Mn with the full k-points, but isn't counted as the best other state. The list leaves out further states, from +63 up.", "The best other state, which lay at +45 meV per Mn in the rougher runs, has relaxed into a structure that differs from the ground state's by a strain of up to 2.8% and shifts of up to 0.07 Å. A start with parallel spins that is relaxed from there reaches no clearly lower form."]}}